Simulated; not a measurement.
{"title": "SiH₂ leaving (*Ge)SiH₃, on Si₀.₅Ge₀.₅(100)-(2×1), with one H on each dimer atom (after 2 H₂), at site 4", "sort": "elimination of a divalent product", "process": "chemical etching, by neutral molecules or atoms in a vacuum, with no ions, light or solvent", "equation": "(*Ge)SiH₃ → *GeH + SiH₂(g)", "notation": "A star marks an atom that is bound to the rest of the solid, a dot a dangling bond, and (g) one molecule or atom in the gas.", "surface": "Si₀.₅Ge₀.₅(100)-(2×1), with one H on each dimer atom. The surface had already been through (*Ge)₂(*GeH)SiH + H₂(g) → (*Ge)₂SiH₂ + *GeH₂. Then came (*Ge)₂SiH₂ + H₂(g) → (*Ge)SiH₃ + *GeH. Each earlier step gave the lowest such product that a search found, whatever its barrier.", "series": [{"series": "A surface atom hands back one end group and leaves with two (the atom's end groups: H₃; the atom's bonds to the solid: 1; the earlier steps: 2 × H₂; the group that moves: H)", "what_changes": "the surface and its site", "here": "Si₀.₅Ge₀.₅(100)-(2×1), with one H on each dimer atom; site 4; (*Ge)SiH₃"}], "method": {"slab": "The slab was cut from the bulk crystal, with 7 atomic layers and an H-capped back. The lowest 2 layers and their H are held. For this record DFT relaxed all but the 32 held atoms of the slab's 84 (Ge₂₈Si₂₈H₂₈), in a periodic cell of 11.07 by 11.07 Å at 90° (1.22 nm²) that is 25 Å high. The cell's sides and the held atoms' places were set beforehand, with our DFT code, another plane-wave PAW code.", "dft": "Plane-wave PAW DFT in VASP 6.6.1, with a cutoff of 500 eV, a 2×2 mesh of k-points shifted from Γ by 0.5 and 0.5 of a step, Gaussian smearing of 0.01 eV and a dipole correction. Each gas is one molecule in a box, at the same cutoff. The PAW datasets are VASP's Ge_GW, Ge_d, H_GW and Si, whose projectors are applied in real space on slabs. Of an element's two, the one with the d shell as valence is for its atoms in the bonds that the search named, those that leave, those bound to N, O or F before the step, and a gas's. Structures were converged on r²SCAN+rVV10's own forces, to 0.03 eV/Å unless a doubt says otherwise, by our optimiser, in which a learned potential only chooses the next point. Each energy is then a single point from a fresh start, with its total moment held at a whole number. Where a closed shell on a slab had orbitals that polarise easily, or a narrow gap, a start with opposed moments was tried too, and a triplet if that won, if the gap was narrow or, in r²SCAN+rVV10, if one atom had filled and empty levels close together. A molecule with a small gap was tried at other total moments. Other methods began from r²SCAN+rVV10's moments, and on a slab kept an open shell's total. The lowest state is given, and that search can miss a lower one. The values in HSE06-D3(BJ), rev-vdW-DF2 and RPBE are such single points on r²SCAN+rVV10's structures, and not those methods' own minima or saddles. RPBE has no dispersion term, so can put a state that dispersion binds, as it does a large adsorbed molecule, far too high. Short launches in RPBE start each run, seed its spins, and print the charges of r²SCAN+rVV10's orbitals, which they then hold still. Their energies and forces, of which VASP can warn, aren't used. HSE06's exact exchange is on VASP's coarser grid (PRECFOCK = Fast), which by an estimate puts about 1% of such cases off by 0.02 to 0.05 eV, or over 10% of a small value.", "search": "Paths were searched with the potential PET-MAD (PET-MAD-S 1.6, learned from r²SCAN without spin), with D3(BJ) added. From 3 choices of reacting atoms it relaxed 106 poses with the bonds half made, tried to climb from 16 of them to saddles, and drove the bonds from 10 other starts, and found 10 paths, repeats included. 2 of the lowest paths were then tried in DFT. The record gives the lowest, preferring those without side reactions. A lower path, or another reaction altogether, may exist. Beside those counts, a second search from 32 new starts, with another learned potential, offered DFT two further paths. The lowest product was also sought by a second search, from new starts.", "clusters": "A value “on a cluster” is the slab's in HSE06-D3(BJ), plus the named method's less HSE06-D3(BJ)'s on H12Ge4Si, which is cut from each structure around the reacting atoms, with H on its 8 cut bonds. A gas is its own cluster. Those runs are PySCF's, all-electron and scalar-relativistic (X2C), with density fitting and no counterpoise correction. The functionals are in x2c-TZVPPall with added diffuse functions, and the VV10 and rVV10 terms are evaluated on densities that were converged without them. CCSD(T) is on restricted Hartree–Fock orbitals in x2c-TZVPPall, with a frozen core, and without the empty natural orbitals that MP2 and HSE06 hardly fill. MP2 adds those orbitals and the step to x2c-QZVPPall with diffuse functions, without extrapolating. Whatever the cluster leaves out, such as most of a molecule's binding by dispersion, stays the hybrid's. As a test of the cut, the change from r²SCAN+rVV10 to HSE06-D3(BJ) in the reaction energy differs by 0.10 eV between cluster and slab, or 3% of that value. In six steps of deposition, ωB97M-V's values on a cluster lay a mean 0.07 eV (6%) from its values on the whole slab in our DFT code, mostly binding more, and 0.19 eV (25%) for one adsorption.", "zero_point_terms": "They are harmonic, from the vibrations of 9 atoms at and around the reacting bonds, with all the others held. DFT's are from central differences of 0.03 Å, which soften the turning of an X–H, so that a free H₂'s or HF's reads up to about 200i cm⁻¹. "}, "known_errors": ["Against seven measured activation energies of eliminations from silanes, halodisilanes and germanes in the gas, r²SCAN+rVV10 with zero-point terms was off by 0.18 eV on average (8%), and missed our mark on the changes between like reactions (0.28 eV off, or about 100% of their mean size). On those molecules ωB97M-V (7%) and CCSD(T) (5%) met our marks. Taking SiF₂, SiCl₂, GeCl₂ or GeBr₂ out of a whole dimer on a perfect (100) terrace needed about twice the energy that their measured desorption temperatures imply (2.1 eV or 93% more, for an assumed prefactor of 10¹⁴ per second), which missed our mark, so a real face probably loses them by another route. These checks, and any counts of repeated searches, are from calculations in our DFT code, another code. The quickest 26 of 28 steps that were searched afresh in both codes had the same sort of outcome, though in one a search found only a part of the path. Their r²SCAN+rVV10 barriers and other energies differed by a mean 0.018 eV (under 2%), and by at most 0.05 eV but for two reaction energies (0.13 and 0.28 eV), whose searches probably found different products. The other 2 weren't compared.", "In a random 44 steps with a whole barrier, a harder search from another seed moved that by a mean 0.04 eV (3%), and lowered no highest saddle by over 0.05 eV, but in two it found only a barrier 0.3 or 0.5 eV (5 or 48%) higher. Of eight with a partial or stray path, it lowered one by 1.05 eV (75% of those barriers' mean). Of 11 with no barrier, it gave a saddle in one. ", "Energies are electronic ones, extrapolated to no smearing, with no zero-point, thermal or entropy terms and no spin–orbit coupling. They hold for this slab and coverage, and the slab's size wasn't varied for this case.", "A surface that earlier steps prepared may not be in its lowest form. ", "The earlier steps leave the group in a pit, where its neighbours' new atoms can press on it, and its leaving relieves that strain. "], "doubts": ["The alloy is one random arrangement, with each layer half Ge and every dimer Si–Ge, whereas Ge gathers at a real face.", "Some of these results are doubtful; see the notes after them."], "reacting_bonds": {"mechanism_searched": "The reacting Si atom hands H to the Ge atom below it, and leaves.", "site_and_mechanism": "directly", "bonds_to_form": ["Ge46–H83"], "bonds_to_break": ["Si53–H83", "Si53–Ge46"]}, "outcome": "No saddle was found. The atoms were dragged into the product's bonding, and fell out of it when they were let go. So as far as it was followed, the step needs only the rise to the products apart. The rest of the way to the gas wasn't calculated.", "values": [{"quantity": "rise with no saddle", "definition": "The energy of the products apart less that of the surface before the step. r²SCAN+rVV10 found no saddle on the way. The other methods didn't test for one.", "eV": {"r²SCAN+rVV10": 2.97, "CCSD(T) on a cluster": 2.8, "HSE06-D3(BJ)": 3.02, "rev-vdW-DF2": 2.77, "RPBE": 2.22, "ωB97M-V on a cluster": 2.74}, "agreement": "The slab's 3 methods with dispersion span 0.25 eV, or 8% of r²SCAN+rVV10's value.", "zero_point_term_to_add_eV": {"r²SCAN+rVV10": -0.17}}, {"quantity": "reaction energy", "definition": "The energy of the products apart less that of the surface before the step. It's negative where the step releases energy. The surface after is the lowest of 2 relaxed forms.", "eV": {"r²SCAN+rVV10": 2.97, "CCSD(T) on a cluster": 2.8, "HSE06-D3(BJ)": 3.02, "rev-vdW-DF2": 2.77, "RPBE": 2.22, "ωB97M-V on a cluster": 2.74}, "agreement": "The slab's 3 methods with dispersion agree on the sign, and span 0.25 eV, or 8% of r²SCAN+rVV10's value. RPBE, without dispersion, has the same sign as r²SCAN+rVV10.", "zero_point_term_to_add_eV": {"r²SCAN+rVV10": -0.17}}], "notes": ["A separate search over sites and conformers found no product of this equation alone that lies more than 0.05 eV below this path's."], "states": {"about": "All of these are r²SCAN+rVV10's, unless a key names another method. An atom's number is its place in the cell, and a bonded neighbour is any atom within about 1.3 times the sum of the covalent radii, which at a saddle can be a mere contact. Energies count from the surface before the step, with any arriving gas far away. Stiff vibrations are the harmonic ones above 1300 cm⁻¹, of the atoms around the reacting bonds alone. A slab's gap and edges are those of the whole thin slab at its k-points, surface states and underside included, so they aren't the material's own. Those points omit Γ, so they can overstate even the slab's gap, and serve only to compare states. Where a molecule has no bound empty level, its LUMO is a state of its box. The dipole is the whole cell's, and is positive where its positive end is on top. Bader's charges are left out where their basins were doubtful, and on a slab with covalent bonds between like atoms, where their signs can mislead. Hirshfeld's are on another scale, and are usually several times smaller. ", "in_order": [{"state": "the surface before the step", "is": "a minimum", "energy_eV": 0.0, "lengths_Å": {"Ge46–H83": 3.28, "Si53–H83": 1.48, "Si53–Ge46": 2.39}, "stiff_vibrations_per_cm": [2079, 2163, 2199, 2214], "bonded_neighbours_Å": {"Ge46": "Si53 2.39, Ge54 2.44, Ge33 2.45, Ge38 2.47", "Si53": "H81 1.48, H83 1.48, H77 1.49, Ge46 2.39", "H83": "Si53 1.48"}, "hirshfeld_charges_e": {"Ge46": 0.01, "Si53": 0.2, "H83": -0.08}, "gap_eV": {"r²SCAN+rVV10": 1.77, "HSE06-D3(BJ)": 2.16}, "band_edges_from_the_vacuum_eV": {"r²SCAN+rVV10": {"highest_filled": -5.1, "lowest_empty": -3.33}, "HSE06-D3(BJ)": {"highest_filled": -5.3, "lowest_empty": -3.14}}, "dipole_e_Å": -0.02}, {"state": "the path's start", "is": "a minimum", "energy_eV": 0.0, "lengths_Å": {"Ge46–H83": 3.29, "Si53–H83": 1.48, "Si53–Ge46": 2.39}}, {"state": "the path's end", "is": "no minimum, but the point to which the atoms were dragged", "energy_eV": 2.7, "lengths_Å": {"Ge46–H83": 1.55, "Si53–H83": 3.02, "Si53–Ge46": 4.11}}, {"state": "the surface after the step", "is": "a minimum", "lengths_Å": {"Ge46–H83": 1.53}, "stiff_vibrations_per_cm": [2071, 2090], "bonded_neighbours_Å": {"Ge46": "H83 1.53, Ge54 2.42, Ge38 2.43, Ge33 2.44", "H83": "Ge46 1.53"}, "hirshfeld_charges_e": {"Ge46": 0.05, "H83": -0.06}, "gap_eV": {"r²SCAN+rVV10": 1.8, "HSE06-D3(BJ)": 2.21}, "band_edges_from_the_vacuum_eV": {"r²SCAN+rVV10": {"highest_filled": -5.09, "lowest_empty": -3.28}, "HSE06-D3(BJ)": {"highest_filled": -5.3, "lowest_empty": -3.09}}, "dipole_e_Å": 0.0}, {"state": "the leaving gas", "is": "a molecule of SiH₂", "stiff_vibrations_per_cm": [2035, 2038], "bonded_neighbours_Å": {"Si53": "H81 1.52, H77 1.52"}, "hirshfeld_charges_e": {"Si53": 0.22}, "homo_lumo_gap_eV": {"r²SCAN+rVV10": 2.23, "HSE06-D3(BJ)": 3.01}}]}, "structures": {"about": "Positions in Å of the reacting groups and the atoms that hold them, with the vacuum along +z. The minima and saddles are r²SCAN+rVV10's. The slab is periodic in its plane, so two bonded atoms may be printed a cell apart.", "the path's start": "Ge33 2.77 5.52 12.60; Ge38 -0.07 8.23 12.52; Ge46 1.41 6.96 14.04; Si53 1.08 5.64 16.01; Ge54 2.32 8.95 15.12; H77 1.01 4.18 15.75; H81 2.34 5.90 16.77; H83 -0.06 6.08 16.84", "the surface after the step": "Ge33 2.75 5.50 12.61; Ge38 -0.05 8.29 12.44; Ge46 1.40 7.04 13.94; Ge54 2.31 8.93 15.13; H83 0.57 6.26 14.97"}, "notes_on_the_results": {"doubts": ["Another proposed path, which might be lower, came to nothing in DFT. What was to leave only moved into another bond."]}, "run_times": ["search for the lowest product with the learned potential PET-MAD and D3(BJ), 3 runs (82 to 84 atoms): 150 to 222 s each on 16 vCPUs (AMD EPYC).", "relaxations with the learned potential PET-MAD and D3(BJ) (84 atoms): 155 s on 8 vCPUs (AMD EPYC).", "search for the step's paths with the learned potential PET-MAD and D3(BJ) (84 atoms): 2,988 s on 16 vCPUs (AMD EPYC).", "starts for a second search with the learned potential PET-MAD and D3(BJ) (84 atoms): 350 s on 8 vCPUs (AMD EPYC).", "searches for saddles and their ends with a learned potential, and not DFT (84 atoms): 78 s on one shared H100.", "single points on a second search's paths with the learned potential PET-MAD and D3(BJ) (84 atoms): 66 s on 4 vCPUs (AMD EPYC).", "first guesses at the step's saddles with the learned potential PET-MAD and D3(BJ) (84 atoms): 417 s on 16 vCPUs (AMD EPYC).", "relaxations with a learned potential, and not DFT (81 atoms): 7 s on one shared H100.", "checks of the proposed structures with the learned potential PET-MAD and D3(BJ) (84 atoms): 18 s on 8 vCPUs (Intel Xeon).", "single points of a molecule or a capped cluster in HSE06-D3(BJ), ωB97M-V, r²SCAN+rVV10, in a triple-zeta basis, in PySCF, 3 runs (3 to 17 atoms): 8 to 133 s each on 8 vCPUs (Intel Xeon).", "CCSD(T) of a molecule or a capped cluster in a triple-zeta basis, with MP2 in a quadruple-zeta one, in PySCF, 2 runs (14 to 17 atoms): 389 to 763 s each on 16 vCPUs (AMD EPYC).", "CCSD(T) of a molecule or a capped cluster in a triple-zeta basis, with MP2 in a quadruple-zeta one, in PySCF (3 atoms): 7 s on 8 vCPUs (Intel Xeon)."]}